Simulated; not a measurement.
{"film": "amorphous In–Ga–Zn oxide (In:Ga:Zn = 1:3:6)", "defect": "one or two trapped holes", "series": "Trapped holes in amorphous In–Ga–Zn oxide (In:Ga:Zn = 1:3:6), from site to site", "method": "Plane-wave PAW DFT in our DFT code, at the one k-point (¼, ¼, ¼) and at the film's own fixed lattice. r²SCAN found the structures, with the middle of a smooth cutoff at 330 eV in the searches and then at 540 eV. HSE06, DD-PBE0 and HISS are single points at those structures, at 510 eV. DD-PBE0 has 1/ε∞ = 0.288 of exact exchange, by the film's calculated ε∞, and HISS is a double range-separated hybrid. An even number of electrons was relaxed without spin, and then tested for a lower magnetic state in r²SCAN, but not in the hybrids. \"HSE06, relaxed\" is no single point, but has each structure converged again in HSE06. At each charge DFT relaxed starting structures about the site. Where a first round of those gave a form of the wanted sort, with an even number of electrons, a learned potential proposed more. The lowest form of that sort was taken, which needn't be the lowest in the cell. Where hops were searched, it then settled, step by step, into any lower minimum that it reaches with its charge kept, either over less than 0.2 eV or, if that minimum is no hop away, by a way no higher than its lowest hop. The film wasn't annealed about it. No atom comes or goes, and charge 0 is the perfect film. At +2 two O are bonded, as a peroxide. The first starts lay within about 3.5 Å of the chosen O, and were followed wherever they relaxed to. At +1 one hole is trapped, within 4.2 Å of the chosen O, and may lie on other atoms. A single hole counts as trapped if two atoms have at least 0.45 of its spin in r²SCAN, by Hirshfeld's moments. r²SCAN tends to spread a hole, and to distort the film too little about it. It may find none where a hybrid would, and the hybrids' single points may bind one too weakly. That, or a missed form, would make the correlation energy U too low. So a hole was also relaxed in HSE06 directly, with the metals pushed back from one O near the defect, and the spin set there. It began from r²SCAN's lowest minimum, or from the form with no hole, and r²SCAN's starts may include its result. In \"HSE06, relaxed\", levels and comparisons between sites take the lower of the two forms, unless that hole went over 4.2 Å away. Where it's over 0.1 eV the lower, those comparisons leave out the other methods' values that involve this charge, as a film's means always do. They leave out those values in every method where HSE06's hole didn't stay at the defect, and r²SCAN's lies over 0.2 eV above one that spread or went elsewhere. A formation energy has the Fermi level at the same method's conduction edge and has Kumagai and Oba's correction for a charge's images. A level (q/q′) is the Fermi level at which those charges' lowest forms tie. Unless they say otherwise, levels are counted from the same method's conduction edge in the perfect cell, with its atoms at rest, so a positive one is in the band. The valence edge is that cell's highest filled level, and a level under it means that the holes would rather be in the band. Two charges' forms may lie at different places, and what is calculated from both then includes the energy of that move. The edges are from a 2×2×2 mesh through Γ. Electrons that spread over more than a quarter of the atoms are the band's, and give no value. Atoms' charges and spins, lengths and harmonic wavenumbers are r²SCAN's, the last with all but the defect's own atoms held. A free energy adds the ideal gases, those atoms' modes and an O₂'s spin states, less the chosen O's three modes for each O of the film that those atoms include or replace, and no other change in the film's vibrations or edges. To see whether the glass itself had relaxed, each of r²SCAN's forms was undone and relaxed, which can miss a gain. A form one hop away wasn't, and may include one. It's the end of a hop that was recorded, and others may end lower. In, Ga and Zn count as bonded to O, F or N within 2.65, 2.35 and 2.5 Å, and to Cl within 0.35 more. Two anions are bonded within 2.1 Å, or 2.3 with Cl. A metal's count of O leaves out an added O₂. Its bond to O is broken or made if it passes that length by 0.15 Å on both sides. Coordinates are in Å from the middle of the defect's anions, or from the O that has most of a lone hole, as are a form's distances to the chosen site and to other forms. The film's change leaves out any atom that is added or taken out, with its bonds.", "film's_making": "The film is modelled by 8 cubic, periodic and stoichiometric cells of 154 atoms, with no surface and no hydrogen of their own. A learned potential cooled each from a melt, at 10 K/ps from 1,900 to 700 K, at no pressure. r²SCAN relaxed the cells to zero pressure, though a cube keeps a shear stress of about 1 GPa, and aged them: it put a vacancy (neutral, and +2) or a proton at each O, or a hydride beside each metal atom, relaxed, undid that and relaxed again, and kept any form that was over 0.04 eV lower with no O–O or metal–metal bond. A wider search can still find lower ones. A sputtered or ALD film isn't made so, and its structure may differ.", "known_errors": "At 30 sites of ten such defects in three compositions, r²SCAN's search was repeated with up to twice the starts and other random shakes. Of their 55 forms, 51 kept their energy within 0.05 eV. The other four differed by 0.3 to 0.5 eV (20 to 35% of r²SCAN's mean gap), two each way, so a search can miss a lower form. In cells four times as large, relaxed again in r²SCAN at the lower cutoff and with no new search, 55 formation energies moved by 0.13 eV, and 39 levels by 0.12 (root mean squares; both about 9% of that gap). Those of charged added O, of two holes and of two trapped electrons moved by up to 0.5. One lone hole spread further there. At the same structures, 16 r²SCAN levels differed in VASP by 0.04 eV, and 47 formation energies by 0.08 (root mean squares; 3 and 6% of that gap). From each method's conduction edge, 27 two-electron levels of added O, and of N, F or Cl in an O's place, lay on average 0.60 eV higher in r²SCAN than in the RPA with G₀W₀'s edge, and 0.42 higher in HSE06 (20 and 14% of G₀W₀'s gap). DD-PBE0's and HISS's differed from the RPA's by 2 and 4% of it (root mean squares).", "lab_check": "No energy or level of this defect in an amorphous film was compared with a measurement, so those and their trends with composition are unchecked. We found no sound measured energy of a peroxide of In, Ga or Zn. In crystals, the enthalpies of making Li₂O₂, SrO₂ and BaO₂ from their metals' oxides and O₂ were compared with measured ones, at 298 K and with r²SCAN's harmonic modes. HSE06's were too high by 0.29 eV for each added O (a root mean square; 49% of their size), which misses our bar of 0.2 eV, DD-PBE0's by 49%, HISS's by 41% and r²SCAN's by 27%. HSE06's changes between metals were off by 17% of the measured changes, within our bar of 50%. In crystalline β-Ga₂O₃ a spin resonance is put down to a hole that traps itself on one O, though that is disputed. r²SCAN's search found none there, which is a miss. HSE06's direct relaxation was added after that, and so doesn't count, but traps one, with its level 0.14 eV (3% of the gap) over the valence edge. HSE06's gap of amorphous InGaZnO₄ is 21% under measured ones, and DD-PBE0's and HISS's are 8 to 9% over.", "cell": {"atoms": "In7 Ga21 Zn42 O84", "side_Å": 12.59, "film's_density_g/cm³": 5.44}, "site": "cell 7, site 80, an O that was chosen for having the largest share of its cell's highest filled level in r²SCAN", "that_O_in_the_perfect_film": {"its_metals_(and_how_many_O_each_has)": "Ga at 1.87 Å (5 O), Zn at 1.94 Å (4 O), Zn at 1.95 Å (4 O), Zn at 2.24 Å (5 O)", "Bader_charge_e": -1.3, "electron's_potential_energy_over_the_mean_at_O_eV": 0.4, "atoms_within_3.5_Å_of_it_xyz": "O 0.00 0.00 0.00; Ga -1.42 -1.21 0.09; Zn 0.91 0.36 1.68; Zn 1.27 0.05 -1.48; Zn -1.29 1.82 0.23; O -2.64 0.37 -0.16; O -0.05 2.11 1.82; O -0.40 -2.76 0.68; O 2.18 -1.72 -1.11; O 0.09 2.92 -0.88; O 2.59 1.28 1.17; O -1.67 -2.18 -1.49; O 0.47 0.67 -3.10; O 0.33 -0.83 3.10; Zn 1.01 -2.46 1.94; O -2.49 -1.58 1.76"}, "cell's_gap_eV": {"r²SCAN": 1.67, "HSE06": 2.87, "DD-PBE0": 3.94, "HISS": 3.77, "HSE06, relaxed": 2.91}, "calculated_static_permittivity_in_the_correction": 11.7, "charges": [{"charge": "+2", "starting_structures": "49, of which 5 shared their charge with a band, or had no bond to hold it", "it_is": "a peroxide ion", "bonds": ["O–O at 1.495 Å"], "its_anions": [{"atom": "O", "its_metals_(and_how_many_O_each_has)": "Zn at 1.91 Å (4 O), Zn at 2.05 Å (4 O)", "Bader_charge_e": -0.68}, {"atom": "O", "its_metals_(and_how_many_O_each_has)": "Zn at 2.04 Å (4 O), Zn at 2.06 Å (4 O), Zn at 2.10 Å (4 O)", "Bader_charge_e": -0.74}], "from_the_chosen_site_Å": 4.23, "film's_change": {"furthest_move": "Zn by 1.12 Å", "move_over_0.5_Å": "2 Zn and 2 O", "bonds_broken": "1 Ga–O and 2 Zn–O", "bonds_made": "2 Zn–O"}, "atoms_within_3.5_Å_xyz": "O -0.38 0.60 -0.24; O 0.38 -0.60 0.24; Zn -1.28 -1.76 0.35; Zn 0.45 2.15 0.49; Zn -0.91 0.28 -2.19; Zn 1.10 -2.11 -0.96; Zn 1.38 -1.33 1.93; O -1.64 -1.47 -1.66; O -2.61 -0.95 1.42; O 2.51 -2.10 0.39; O 2.35 2.28 0.52; O -0.35 -3.35 -0.27", "its_own_atoms'_wavenumbers_cm⁻¹": [841, 534, 404, 296, 284, 197], "formation_energy_eV": {"r²SCAN": 3.26, "HSE06": 3.77, "DD-PBE0": 4.69, "HISS": 4.56, "HSE06, relaxed": 3.78}, "of_which_the_images'_correction_in_r²SCAN_eV": 0.48}, {"charge": "+1", "starting_structures": "11, of which 10 spread the hole over many atoms", "atoms_with_at_least_0.1_of_the_hole's_spin": [{"atom": "O", "its_metals_(and_how_many_O_each_has)": "Zn at 1.92 Å (4 O), Ga at 1.95 Å (5 O), Zn at 1.95 Å (4 O)", "Bader_charge_e": -0.98, "spin": 0.52}, {"atom": "O", "its_metals_(and_how_many_O_each_has)": "Ga at 1.89 Å (5 O), Zn at 1.96 Å (4 O), Zn at 1.96 Å (4 O), Zn at 2.30 Å (5 O)", "Bader_charge_e": -1.18, "spin": 0.22, "from_the_first_Å": 2.52}], "from_the_chosen_site_Å": 2.45, "film's_change": {"furthest_move": "Zn by 0.90 Å", "move_over_0.5_Å": "1 Zn and 1 O", "bonds_broken": "1 Zn–O", "bonds_made": "1 Zn–O"}, "atoms_within_3.5_Å_xyz": "O 0.00 0.00 0.00; Zn 1.07 -0.11 1.59; Ga -1.40 1.27 -0.45; Zn -0.31 -1.21 -1.50; O 0.07 2.46 -0.54; O -1.69 0.17 -1.91; O 1.05 -2.09 1.38; O -2.34 0.74 1.23; O 2.30 0.73 -1.62; O 0.40 1.58 2.60; Zn 0.96 2.78 1.18; O -0.92 -2.95 -0.83; O 2.85 0.64 1.32; Zn -0.57 -3.14 1.20; Zn 1.39 2.47 -1.99; O 0.92 -1.46 -3.01", "formation_energy_eV": {"r²SCAN": 1.68, "HSE06": 2.27, "DD-PBE0": 2.77, "HISS": 2.77, "HSE06, relaxed": 2.23}, "of_which_the_images'_correction_in_r²SCAN_eV": 0.13, "the_hole_as_it_relaxed_in_HSE06_directly,_with_that_method's_lengths_and_spins": {"atoms_with_at_least_0.1_of_the_hole's_spin": [{"atom": "O", "its_metals_(and_how_many_O_each_has)": "Zn at 1.97 Å (4 O), Zn at 1.99 Å (4 O), Ga at 2.01 Å (5 O)", "spin": 0.76}, {"atom": "O", "its_metals_(and_how_many_O_each_has)": "Ga at 1.86 Å (5 O), Zn at 1.95 Å (4 O), Zn at 1.96 Å (4 O), Zn at 2.34 Å (5 O)", "spin": 0.11, "from_the_first_Å": 2.54}], "from_the_chosen_site_Å": 2.49, "from_the_other_charges'_forms_Å": {"+2": 1.8}, "film's_change": {"furthest_move": "Zn by 0.88 Å", "move_over_0.5_Å": "1 Zn and 1 O", "bonds_broken": "1 Zn–O", "bonds_made": "1 Zn–O"}, "formation_energy_eV": {"HSE06, relaxed": 2.23}}}], "between_the_charges'_forms_in_r²SCAN_Å": {"+2 and +1": 1.9}, "levels_from_the_conduction_edge_eV": {"(+2/0)": {"r²SCAN": -1.63, "HSE06": -1.88, "DD-PBE0": -2.35, "HISS": -2.28, "HSE06, relaxed": -1.89}, "(+2/+1)": {"r²SCAN": -1.58, "HSE06": -1.5, "DD-PBE0": -1.92, "HISS": -1.79, "HSE06, relaxed": -1.55}, "(+1/0)": {"r²SCAN": -1.68, "HSE06": -2.27, "DD-PBE0": -2.77, "HISS": -2.77, "HSE06, relaxed": -2.23}}, "those_levels_over_the_valence_edge_eV": {"(+2/0)": {"r²SCAN": 0.04, "HSE06": 0.98, "DD-PBE0": 1.6, "HISS": 1.49, "HSE06, relaxed": 1.02}, "(+2/+1)": {"r²SCAN": 0.09, "HSE06": 1.37, "DD-PBE0": 2.02, "HISS": 1.98, "HSE06, relaxed": 1.36}, "(+1/0)": {"r²SCAN": -0.01, "HSE06": 0.6, "DD-PBE0": 1.17, "HISS": 1.0, "HSE06, relaxed": 0.68}}, "correlation_energy_U,_the_second_electron's_level_less_the_first's_eV": {"r²SCAN": -0.1, "HSE06": -0.77, "DD-PBE0": -0.85, "HISS": -0.97, "HSE06, relaxed": -0.68}, "notes": ["In r²SCAN the level (+1/0) is under the valence edge, so that charge's holes would rather be in the band."], "note_on_the_runs": "A run of rough relaxations has up to four, with the time of all and the steps of the longest.", "run_times": ["rough r²SCAN relaxations of a search, in our DFT code, 32 runs (154 atoms): 127 to 1,996 s each on 4 vCPUs (AMD EPYC, Intel Xeon).", "relaxations with a learned potential, and not DFT (154 atoms): 6 s on one shared H100.", "r²SCAN relaxation and single point, in our DFT code, 2 runs (154 atoms): 177 to 220 s each on 8 vCPUs (AMD EPYC).", "single points in HSE06, DD-PBE0, HISS, with the search for lower states, in our DFT code, 2 runs (154 atoms): 61 to 106 s each on one H100.", "HSE06 relaxation and single point, in our DFT code, 3 runs (154 atoms): 37 to 57 s each on one H100.", "r²SCAN force constants by finite differences, in our DFT code, 2 runs (154 atoms): 187 to 342 s each on 8 vCPUs (AMD EPYC).", "r²SCAN relaxation and single point, in our DFT code (154 atoms): 21 s on one H200.", "rough r²SCAN relaxations of a search, in our DFT code (154 atoms): 41 s on 8 vCPUs (AMD EPYC).", "single points in HSE06, DD-PBE0, HISS, with the search for lower states, in our DFT code (154 atoms): 49 s on one H200.", "HSE06 relaxation and single point, in our DFT code (154 atoms): 24 s on one H200.", "single points in r²SCAN, HSE06, DD-PBE0, HISS, with the search for lower states, in our DFT code (154 atoms): 91 s on one H200.", "single points in HSE06, with the search for lower states, in our DFT code (154 atoms): 38 s on one H200."]}